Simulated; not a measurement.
{"formula": "In2AsP", "space_group": "P-4m2", "property": "band gap under pressure", "method": {"name": "r²SCAN+rVV10, from cells of slightly less and more volume with the shape and atoms relaxed, at 0 K", "program": "dft", "known_error": "In our tests of r²SCAN on nine mostly stiff crystals without moments, the gap's dE/d ln V was on average 1.0 eV from the measured one and its dE/dP 7 meV per GPa, though a soft crystal's error per GPa can be many times that."}, "caution": "The crystal's structure or ground state is in some doubt; see the notes after the results.", "values": {"gap_slope_with_pressure_meV_per_GPa": 85.1, "gap_slope_with_log_volume_eV": -5.56, "least_direct_gap_slope_with_log_volume_eV": -5.56, "hydrostatic_bulk_modulus_GPa": 65.3}, "structure": {"cell": {"a": 4.231, "c": 5.98}, "sites": [["In", "2g", 0, 0.5, 0.2578], ["As", "1a", 0, 0, 0], ["P", "1c", 0.5, 0.5, 0.5]], "relaxed_in": "r²SCAN+rVV10", "starting_structure": "a calculated one from the Materials Project"}, "ground_state": {"method": "r²SCAN+rVV10", "program": "dft", "energy_above_hull_meV_per_atom": 5, "band_gap_eV": 0.57, "magnetic_order": "none"}, "notes_on_the_results": {"notes": ["With 2% less and more volume (steps of 0.02 in ln V), and the shape and atoms relaxed, the pressure changes by +1.37 and −1.25 GPa, which is a bulk modulus of 65.3 GPa. Each 1% of volume changes a by 0.34% and c by 0.33%.", "The r²SCAN+rVV10 gap changes by +111 meV when squeezed and by −112 meV when stretched, so dE/d ln V is −5.56 eV and dE/dP is 85.1 meV per GPa.", "The gap stays direct, so the least direct gap has nearly the same slope.", "The remaining notes are on the crystal's structure and ground state.", "At its size, the gap in r²SCAN+rVV10 is typically 20 to 40% too narrow, by our tests, and can be under half the real one."]}, "run_times": {"this_property": ["r²SCAN+rVV10 relaxation in a fixed cell, 5 runs (4 atoms, 392 k-points): from 8 s (1 step) to 12 s (3 steps) on 4 vCPUs (AMD EPYC), summing to 49 s.", "r²SCAN+rVV10 single point with band energies, 3 runs (4 atoms, bands at 64 k-points): from 8 s to 9 s (both of those: 216 k-points) on 4 vCPUs (AMD EPYC), summing to 25 s.", "Together these used 4.9 vCPU-minutes."]}}